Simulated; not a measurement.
{"formula": "LiBrF6", "space_group": "C2/m", "property": "one free layer's structure and bands, and the energy to peel it off the crystal", "method": {"name": "r²SCAN+rVV10, with HSE06 for the gap that is marked so", "program": "dft", "known_error": "In our tests its exfoliation energies lay within the wide scatter of measurements for three crystals and 35% under the one measurement for a fourth, the gaps of 11 monolayers were on average a fifth narrower than tunnelling spectra give on a substrate (which itself narrows them), and the ionisation energies of three dichalcogenides were within 0.15 eV of the usual values on a substrate, so that with the narrow gaps their affinities came out 0.4 to 0.6 eV too large, while wide-gap BN's ionisation energy was 1.5 eV too small. Those tests were all without HSE06."}, "notes": ["Here k is in the reciprocal vectors of the layer's cell.", "The layer's values leave out spin–orbit coupling.", "The shortest contact between the crystal's layers is F–F.", "The layer was relaxed with about 14 Å of vacuum between its images, keeping its symmetry, and wasn't tested for distortions or unstable vibrations. Its cell is converged to about 0.3% by its stress, with any steps made between relaxations in fixed cells.", "The space group and the ground state are the bulk crystal's, as are the sizes of the errors in the later notes, though their warnings about the method hold for the layer too.", "The remaining notes are on the crystal's structure and ground state.", "The gap of a halide in r²SCAN+rVV10 is typically 25 to 35% too narrow, by our tests."], "caution": "Some of these results are doubtful; see the notes after them.", "structure": {"free_layer": {"layer_group_in_its_standard_setting": "cmmm", "cell": {"a": 4.892, "b": 4.892, "gamma": 104.24}, "columns": ["element", "x", "y", "height_Å"], "atoms": [["Li", 0.0, 0.0, 0.0], ["Br", 0.5, 0.5, 0.0], ["F", 0.2702, 0.2702, -1.275], ["F", 0.7298, 0.7298, -1.275], ["F", 0.2573, 0.7427, 0.0], ["F", 0.7427, 0.2573, 0.0], ["F", 0.2702, 0.2702, 1.275], ["F", 0.7298, 0.7298, 1.275]], "relaxed_in": "r²SCAN+rVV10"}, "bulk_crystal": {"cell": {"a": 4.901, "b": 8.411, "c": 4.883, "beta": 104.02}, "sites": [["Li", "2a", 0, 0, 0], ["Br", "2d", 0, 0.5, 0.5], ["F", "4i", 0.2502, 0, 0.735], ["F", "8j", 0.2249, 0.3489, 0.7364]], "relaxed_in": "r²SCAN+rVV10", "starting_structure": "a calculated one from the Alexandria database"}}, "values": {"exfoliation_energy_meV_per_Å2": 14.0, "exfoliation_energy_meV_per_atom": 41, "layer_band_gap_eV": 3.98, "layer_gap_is_direct": null, "layer_least_direct_gap_eV": 4.05, "layer_least_direct_gap_at": "k = (0.5, −0.5)", "layer_band_gap_hse06_eV": 4.91, "layer_ionisation_energy_eV": 9.3, "layer_electron_affinity_eV": 5.33, "layer_magnetic_order": "none", "layer_thickness_between_outermost_nuclei_Å": 2.55, "layer_strain_when_freed_percent": {"least": -0.3, "greatest": 0.2}, "layer_spacing_in_the_crystal_Å": 4.21, "shortest_contact_between_layers_Å": 2.9}, "ground_state": {"method": "r²SCAN+rVV10", "program": "dft", "energy_above_hull_meV_per_atom": 58, "magnetic_order": "none"}, "notes_on_the_results": {"notes": ["The layer's gap comes out indirect, with its valence top at a point near k = (0.3, 0.3) and its conduction bottom at k = (0.5, −0.5), but by under 0.1 eV, too little for the method to settle.", "In HSE06, by the DFT code, at the same positions and without spin–orbit coupling, the layer's gap is 4.91 eV, direct or nearly so. The crystal's gap in HSE06 is 4.74 eV.", "The remaining notes are on the crystal's structure and ground state.", "An estimate puts this formula's other structure higher. It rests on a stored DFT result in the DFT code's r²SCAN, shifted by a fit to the scale of the DFT code's r²SCAN+rVV10. Only the shift depends on a structure that a learned potential relaxed."]}, "run_times": {"this_property": ["r²SCAN+rVV10 single point, 7 runs (8 atoms): from 7 s to 14 s (both of those: 175 k-points) on 4 vCPUs (Intel Xeon), summing to 65 s.", "r²SCAN+rVV10 relaxation in a fixed cell, 5 runs (8 atoms, 25 k-points, cell with vacuum): from 10 s (3 steps) to 21 s (5 steps) on 4 vCPUs (Intel Xeon), summing to 65 s.", "r²SCAN+rVV10 single point with band energies, 3 runs (8 atoms, 25 k-points, cell with vacuum): from 8 s (bands at 8 k-points) to 14 s (bands at 45 k-points) on 4 vCPUs (Intel Xeon), summing to 31 s.", "HSE06 single point with band energies, 2 runs (8 atoms): 10 s (16 k-points, bands at 2 k-points, cell with vacuum) and 10 s (63 k-points, bands at 4 k-points) on 16 vCPUs (Intel Xeon).", "Together these used 16 vCPU-minutes."]}}